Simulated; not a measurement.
{"formula": "K2LiInAs2", "space_group": "Cmce", "property": "point defect", "of": {"defect": "Pm on In's site"}, "method": {"name": "DD-RSH-CAM supercell at one k-point, with the atoms held where r²SCAN+rVV10 left them after a search in PBEsol, and corrected for its size, with the 4f electrons of Pm held in the core, as many as Pm³⁺ has", "program": "VASP 6.6.1, with our DFT code for the band gap and the permittivities, and pydefect 0.10.1 for the correction", "known_error": "This sort of defect wasn't checked systematically, but donors' levels deeper than 0.1 eV were 0.4 eV from measured ones on average, and anion vacancies' 0.2 eV; any level at which the 4f shell of Pm gains or loses an electron is missing, and so is any charge that needs one."}, "notes": ["Charges from +2 to −2 were calculated, in a supercell of 48 atoms whose images lie 11.9 Å apart. There, at one mean-value k-point, away from Γ, VASP relaxed 15 defect structures with PBEsol, and then, with r²SCAN+rVV10, the best at each charge that the defect held. A relaxation stops, often at its first step in the second functional, once it is predicted to gain under 4 meV more in the first or 8 meV in the second, and that gain is counted. One that runs out of steps may have up to 50 meV left. The size correction (after Kumagai and Oba) uses a static permittivity of 9.0 to 14.0 by axis.", "The 4f electrons of Pm are held in the core, so any band edge, level or trapping that they would bring is left out.", "An electron that might trap itself beside it wasn't sought. Only the nearest neighbours are listed, so longer bonds may be left out.", "The remaining notes are on the crystal's structure and ground state.", "The gap in r²SCAN+rVV10 is typically 20 to 30% too narrow, by our tests."], "structure": {"cell": {"a": 12.818, "b": 15.461, "c": 6.367}, "sites": [["K", "8e", 0.25, 0.1766, 0.25], ["K", "8f", 0, 0.1741, 0.7263], ["Li", "8d", 0.3805, 0, 0], ["In", "8d", 0.1319, 0, 0], ["As", "8e", 0.25, 0.3987, 0.25], ["As", "8f", 0, 0.0984, 0.2312]], "relaxed_in": "r²SCAN+rVV10", "starting_structure": "a measured one from the Crystallography Open Database"}, "values": {"host_band_gap_eV": 1.72, "stable_charges": [0], "transition_levels": []}, "ground_state": {"method": "r²SCAN+rVV10", "program": "our DFT code", "energy_above_hull_meV_per_atom": 0, "magnetic_order": "none"}, "notes_on_the_results": {"notes": ["VASP then ran DD-RSH-CAM on one of the defect's structures and on the perfect cell, with the atoms held. Those are the states that were stable in r²SCAN or might become so, and the hybrid hasn't tested any other charge. The valence-band top is the perfect cell's highest level, moved by r²SCAN's step from its k-point to the true top, and the gap of 1.7 eV is DD-RSH-CAM's by our DFT code. DD-RSH-CAM's share of exact exchange falls from 100% at short range to 14% at long range, which is the inverse of the crystal's electronic permittivity, and is half way between at 0.4 Å.", "The defect is neutral at every Fermi level, with no level found in the gap. No positive state was found to be stable in the gap. No negative state was found to be stable in the gap.", "Counting from the valence-band top, the study from r²SCAN+rVV10's energies, in HSE06's gap of 1.4 eV, has no level in the gap.", "At a charge of 0, it has 4 As at 2.82 Å, 3 Li at 3.29 to 3.32 Å and 1 In at 3.34 Å, where In had 4 As at 2.70 Å, 3 Li at 3.19 Å and 1 In at 3.38 Å."]}, "run_times": {"this_property": ["Our DFT code, r²SCAN DFPT permittivity and Born charges with their ground state (24 atoms, 45 k-points, further k-points of its own for the field's response): 64 s on 16 vCPUs (AMD EPYC).", "Our DFT code, RPA@r²SCAN dielectric matrix at one q-point with its ground state (24 atoms, 2 k-points, 2,632 empty bands, 100 eV screening cutoff): 3.3 min on 16 vCPUs (Intel Xeon).", "Our DFT code, DD-RSH-CAM single point (24 atoms, 45 k-points): 5.2 min on 32 vCPUs (AMD EPYC).", "Our DFT code, DD-RSH-CAM's screened stand-in single point with band energies (24 atoms, 45 k-points, bands at 1 k-point): 3.6 min on 32 vCPUs (AMD EPYC).", "Our DFT code, r²SCAN single point (24 atoms, 16 k-points): 22 s on 4 vCPUs (AMD EPYC).", "Our DFT code, r²SCAN single point (24 atoms, 72 k-points): 12 s on 16 vCPUs (AMD EPYC).", "Our DFT code, r²SCAN single point with band energies (24 atoms, 16 k-points, bands at 31 k-points): 12 s on 16 vCPUs (AMD EPYC).", "Our DFT code, r²SCAN single point with band energies, 3 runs (24 atoms, 16 k-points): from 27 s (bands at 9 k-points) to 31 s (bands at 5 k-points) on 4 vCPUs (AMD EPYC), summing to 86 s.", "Our DFT code, HSE06 single point with band energies (24 atoms, 45 k-points, bands at 1 k-point): 5.1 min on 32 vCPUs (AMD EPYC).", "Our DFT code, r²SCAN single point with band energies (24 atoms, 45 k-points, bands at 4 k-points): 12 s on 16 vCPUs (AMD EPYC).", "Our DFT code, r²SCAN DFPT Γ-point phonons, permittivity and Born charges with their ground state (24 atoms, 45 k-points, further k-points of its own for the field's response): 2.9 min on 16 vCPUs (AMD EPYC).", "pydefect, finite-size charge corrections, 14 runs: 2 s each on 4 vCPUs (Intel Xeon), summing to 28 s.", "Its runs, timed or not, include those on the perfect crystal, and the semilocal search for the defect's structures."]}}